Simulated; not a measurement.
{"step": "H in the O vacancy → the vacancy + H on a nearby anion, in a cell of charge +1", "site": "a vacancy of O", "place": "5.3 Å into the amorphous Al₂O₃ from interface 1, ZnO(11-20) under amorphous Al₂O₃", "stack": "amorphous Al₂O₃ on ZnO(11-20)", "series": ["the reactions of one O vacancy (at O215, a vacancy of O) in a stack of amorphous Al₂O₃ on ZnO(11-20), by the reagent", "the step H in the O vacancy → the vacancy + H on a nearby anion, in a cell of charge +1, at the O vacancy of amorphous Al₂O₃ in a stack of amorphous Al₂O₃ on ZnO(11-20), by its depth at interface 1, ZnO(11-20) under amorphous Al₂O₃"], "model": "The clean cell has 253 atoms and is 11.2 × 10.4 Å in the plane. It repeats 13 Å of ZnO and 12 Å of amorphous Al₂O₃, with no vacuum. The periodic stack has 13 Å of ZnO(11-20), at its own lattice, and 12 Å of amorphous Al₂O₃, with two abrupt interfaces and no hydrogen. The glass was melted and quenched between the crystal's faces, with springs to keep the crystal whole, on the learned potential NEP89, and then annealed on the learned potential PET-MAD, while a restraint kept the layers from polarising along the normal. This one was chosen from 8 that r²SCAN relaxed, by their energies, gaps, built-in fields and odd coordinations. r²SCAN aged it by keeping whichever of 210 local disturbances lowered it without ordering the glass further, and relaxed its atoms and its period. One that lowered it by 0.3 eV, at rough settings, wasn't kept. It is one model of many possible local structures. The disorder of so small a cell leaves a built-in field of about 0.7 V/nm in the film, in HSE06, which shifts its levels with depth.", "method": "Plane-wave PAW DFT in our DFT code, with waves that fade out about a cutoff of 510 eV and end at 561, the one k-point (¼, ¼, ¼) and 0.01 eV of Gaussian smearing. A model of springs sketched routes for this step, with its possible partners and the sides from which they meet. A learned potential followed those, and proposed 4 routes. The meta-GGA r²SCAN took a single point at each one's top, and relaxed the ends of each, with all atoms free in a fixed lattice. It ran a climbing-image nudged elastic band of five inner images on 3 of them, and the one with about the lowest top is given, with a preference for the named bonds and for low ends. The screened hybrid HSE06 then relaxed that route's ends and band again. The values in the double range-separated hybrid HISS are single points on HSE06's structures. A charge's periodic images are removed by this study's own solution of Komsa and Pasquarello's model for layered dielectrics. A band edge is the bulk's in the same functional, lined up by the potential in its layer. Every functional's start, top and end were solved with a search for lower electronic states. This is one step at one site of one model, and another mechanism can be lower. The energies have no vibrations, tunnelling or temperature.", "known_errors": "Against 10 measured activation energies of H₂'s reaction with dangling bonds and of the H's loss, with zero-point terms, HSE06 was 0.35 eV off on average (16% of their size). That missed our marks, but beat predicting no change between like cases. The others' mean misses were: HISS 0.36 eV (17%), r²SCAN 0.39 eV (18%). At the Si and Ge of a channel, its barriers counted from H₂ in the gas were on average 0.33 eV too low (21%), and its energies to free an H atom 0.48 eV too high (18%). Some of the measured barriers count from H₂ dissolved in the oxide, which could move that first error by 0.1 eV (6%) either way. Those are all in Si, SiGe, SiC or SiO₂, and no other material's, passivant's or step's energy was checked. In 162 cases drawn at random, a wider search from another seed found a top over 0.1 eV lower in r²SCAN for 11, by up to 1.05 eV (65% of its barrier). In 124 cases, VASP's r²SCAN barrier on the same structures differed by 0.01 eV on average (0.9%).", "notes": ["In r²SCAN another route's end, with the products placed otherwise, lies 0.45 eV under this one's, so the barrier from there is that much higher."], "conventions": "The reaction energy is the end's less the start's. Each is this route's own local minimum, with the reactants or the products side by side, and their lowest form can lie well under it. Atoms keep their numbers in the clean stack, but for added ones and the site's own H, which follow those, and z runs across the layers. Each near atom is given in one periodic image, so a bond may cross the cell's edge. An IAO charge is an atom's charge in our DFT code's intrinsic atomic orbitals. This thin cell's gap is wider than the bulk's, so it can hold a carrier on atoms that it would leave in a thick layer.", "bonds_in_HSE06": {"broken": ["Al148–H254", "Al152–O246", "Al164–O209", "Al167–H254"], "formed": ["Al148–Al167", "Al178–O246", "O209–H254"]}, "barrier_eV": {"HSE06": 2.98, "HISS": 3.12, "r²SCAN": 3.04}, "reverse_barrier_eV": {"HSE06": 1.26, "HISS": 1.26, "r²SCAN": 1.15}, "reaction_energy_eV": {"HSE06": 1.72, "HISS": 1.85, "r²SCAN": 1.89}, "agreement_of_the_functionals": {"spread_of_the_barrier": "0.14 eV, or 5% of HSE06's barrier", "all_give_the_reaction_energy_one_sign": true}, "paths": {"HSE06": {"distance_along_it_angstrom": [0.0, 0.77, 1.66, 2.52, 3.36, 4.13, 4.79], "uncorrected_energy_eV": [0.0, 0.1, 0.73, 3.03, 2.34, 1.81, 1.74], "lengths_angstrom": {"Al148–Al167": [3.35, 3.29, 3.17, 2.97, 2.76, 2.7, 2.71], "Al148–H254": [1.8, 1.77, 1.72, 2.05, 2.78, 3.5, 3.73], "Al152–O246": [1.98, 2.04, 2.26, 2.34, 2.39, 2.37, 2.31], "Al164–O209": [2.19, 2.24, 2.46, 2.87, 2.93, 2.8, 2.72], "Al167–H254": [1.73, 1.73, 1.73, 1.7, 2.03, 2.23, 2.25], "Al178–O246": [2.78, 2.48, 2.09, 2.0, 1.93, 1.98, 2.03], "O209–H254": [2.56, 2.57, 2.15, 1.2, 0.98, 0.99, 1.0]}}, "r²SCAN": {"distance_along_it_angstrom": [0.0, 0.85, 1.62, 2.43, 3.05, 3.75, 4.37], "uncorrected_energy_eV": [0.0, 0.13, 0.92, 3.06, 2.64, 2.12, 1.91], "lengths_angstrom": {"Al148–Al167": [3.37, 3.29, 3.14, 2.98, 2.82, 2.74, 2.72], "Al148–H254": [1.8, 1.77, 1.75, 2.1, 2.63, 3.3, 3.73], "Al152–O246": [1.98, 2.11, 2.3, 2.37, 2.42, 2.42, 2.33], "Al164–O209": [2.18, 2.26, 2.5, 2.89, 2.94, 2.87, 2.72], "Al167–H254": [1.73, 1.74, 1.73, 1.71, 1.96, 2.18, 2.25], "Al178–O246": [2.77, 2.36, 2.08, 1.99, 1.94, 1.95, 2.03], "O209–H254": [2.56, 2.56, 2.08, 1.18, 0.99, 0.98, 1.01]}}}, "hydrogen's_vibrations_in_r²SCAN": {"moving_atoms_with_all_others_held": ["H254"], "harmonic_modes_per_cm": {"start": [781, 921, 1655], "top": ["981i", 894, 1842], "end": [1031, 1290, 2746]}, "zero_point_energy_to_add_eV": {"barrier": {"H": -0.039, "D": -0.027}, "reverse_barrier": {"H": -0.145, "D": -0.102}, "reaction_energy": {"H": 0.106, "D": 0.075}}}, "rates": {"about": "Estimates as (kT/h) exp(−barrier/kT), with any zero-point term above, and with no entropy or tunnelling. They are for atoms that already lie as at that end, so the supply of a reactant isn't in them. A barrier under 0.15 eV has none, nor has a path with no top between its ends, or an end that is held or that lies over a dip. The isotope ratio is from the harmonic partition functions of the modes above. An error of 0.1 eV is a factor of 18 at 125 °C, and of 6 at 400 °C.", "forward at 125 °C": {"log10_per_second": {"HSE06": -24.3, "HISS": -26.1, "r²SCAN": -25.1}, "spread_in_decades": 1.8, "rate_over_that_with_D_for_every_moving_H": 1.5}, "forward at 400 °C": {"log10_per_second": {"HSE06": -8.9, "HISS": -9.9, "r²SCAN": -9.3}, "spread_in_decades": 1.0, "rate_over_that_with_D_for_every_moving_H": 1.4}, "reverse at 125 °C": {"log10_per_second": {"HSE06": -1.2, "HISS": -1.2, "r²SCAN": 0.2}, "spread_in_decades": 1.4, "rate_over_that_with_D_for_every_moving_H": 3.4}, "reverse at 400 °C": {"log10_per_second": {"HSE06": 4.8, "HISS": 4.8, "r²SCAN": 5.6}, "spread_in_decades": 0.8, "rate_over_that_with_D_for_every_moving_H": 2.2}}, "electrons_in_HSE06": {"gap of ZnO, eV": 2.52, "start": {"iao_charges": {"H254": -0.28, "Al167": 1.29, "Al148": 1.28, "Al140": 1.36, "O209": -0.9}}, "top": {"iao_charges": {"H254": 0.2, "Al167": 1.09, "Al148": 1.03, "Al140": 1.32, "O209": -0.84}, "localised orbitals over the valence edge of ZnO": [{"eV": 1.31, "spin": "both", "filling": 1.0, "largest_shares": {"H254": 0.24, "O209": 0.18, "Al167": 0.16, "Al148": 0.14}}]}, "end": {"iao_charges": {"H254": 0.37, "Al167": 0.9, "Al148": 1.0, "Al140": 1.32, "O209": -0.79}, "localised orbitals over the valence edge of ZnO": [{"eV": 1.33, "spin": "both", "filling": 1.0, "largest_shares": {"Al167": 0.33, "Al148": 0.25, "O127": 0.07, "O209": 0.06}}]}}, "ends_in_HSE06": {"start": [{"atom": "H254", "bonds_angstrom": {"Al167": 1.73, "Al148": 1.797}, "bond_angles_degrees": [144.0]}, {"atom": "Al167", "bonds_angstrom": {"O209": 1.727, "H254": 1.73, "O242": 1.736, "O230": 1.754}, "bond_angles_degrees": [95.6, 100.8, 108.0, 108.8, 119.0, 121.2]}, {"atom": "Al148", "bonds_angstrom": {"O243": 1.785, "O127": 1.794, "H254": 1.797, "O214": 1.854, "O221": 2.112}}, {"atom": "Al140", "bonds_angstrom": {"O220": 1.736, "O243": 1.736, "O234": 1.741, "O123": 1.755}, "bond_angles_degrees": [91.3, 100.6, 109.9, 110.1, 111.2, 127.2]}, {"atom": "O209", "bonds_angstrom": {"Al178": 1.723, "Al167": 1.727, "Al164": 2.191}, "bond_angles_degrees": [101.8, 123.2, 131.9]}], "end": [{"atom": "H254", "bonds_angstrom": {"O209": 1.003}}, {"atom": "Al167", "bonds_angstrom": {"O242": 1.778, "O230": 1.789, "O209": 1.842, "Al148": 2.706}, "bond_angles_degrees": [88.2, 99.2, 102.1, 107.0, 110.3, 145.3]}, {"atom": "Al148", "bonds_angstrom": {"O127": 1.825, "O243": 1.828, "O214": 1.88, "Al167": 2.706}, "bond_angles_degrees": [97.5, 97.9, 98.9, 99.6, 114.6, 140.1]}, {"atom": "Al140", "bonds_angstrom": {"O243": 1.739, "O234": 1.754, "O220": 1.759, "O123": 1.761}, "bond_angles_degrees": [91.9, 97.8, 104.8, 111.1, 116.1, 126.4]}, {"atom": "O209", "bonds_angstrom": {"H254": 1.003, "Al178": 1.803, "Al167": 1.842}, "bond_angles_degrees": [100.6, 101.3, 126.2]}]}, "near_atoms_in_HSE06_angstrom": {"start": {"H254": [-1.13, -0.29, 0.36], "O209": [0.67, 1.49, -0.01], "Al167": [-0.45, 1.04, 1.22], "Al148": [-1.84, -0.79, -1.22], "Al178": [0.95, 0.54, -1.42], "O214": [-0.53, -0.02, -2.28], "O198": [2.29, -0.59, -1.04], "O242": [0.1, 0.48, 2.77], "O243": [-1.1, -2.41, -1.16], "O237": [2.68, 0.09, 1.45], "O234": [1.21, -2.88, 0.45], "Al140": [-0.5, -3.16, 0.29], "O230": [-1.88, 2.03, 1.48], "O127": [-3.09, 0.49, -1.38], "Al156": [1.77, -0.26, 2.96], "O246": [0.55, 3.2, -2.14], "Al155": [-3.01, 1.93, -0.1], "O219": [-1.69, 3.16, -0.66], "Al165": [3.42, -1.28, 0.31], "Al146": [3.11, 1.81, 1.19], "O191": [3.07, 2.51, -0.46], "O123": [-1.71, -3.12, 1.56], "O116": [0.67, 3.85, 0.95], "Al164": [1.48, 3.44, -0.61], "O221": [-3.4, -1.77, -0.19], "Al152": [1.57, 2.71, -3.77]}, "top, those over 0.1 Å from the start": {"H254": [0.0, 0.0, 0.0], "O209": [0.51, 1.07, 0.15], "Al167": [-0.73, 0.72, 1.35], "Al148": [-1.57, -0.65, -1.15], "Al178": [1.05, 0.98, -1.54], "O214": [-0.41, 0.15, -2.33], "O198": [2.31, -0.35, -1.09], "O242": [0.04, 0.4, 2.87], "O243": [-1.16, -2.41, -1.26], "Al140": [-0.59, -3.06, 0.26], "O230": [-1.97, 1.93, 1.55], "O127": [-3.0, 0.43, -1.33], "O246": [0.59, 2.9, -1.89], "Al164": [1.58, 3.64, -0.58], "O221": [-3.52, -1.91, -0.13], "Al152": [1.69, 2.75, -3.94]}, "end, those over 0.1 Å from the start": {"H254": [1.38, 0.63, 0.63], "O209": [0.64, 1.18, 0.22], "Al167": [-0.81, 0.58, 1.18], "Al148": [-1.68, -0.64, -1.08], "Al178": [0.95, 0.92, -1.54], "O214": [-0.48, 0.14, -2.31], "O198": [2.27, -0.39, -1.06], "O242": [-0.04, 0.34, 2.76], "O243": [-1.18, -2.39, -1.24], "O237": [2.59, 0.14, 1.46], "Al140": [-0.6, -3.07, 0.25], "O230": [-1.94, 1.92, 1.51], "Al156": [1.68, -0.28, 3.03], "O246": [0.57, 2.88, -1.88], "Al164": [1.59, 3.6, -0.57], "O221": [-3.53, -1.89, -0.18], "Al152": [1.67, 2.73, -3.91]}}, "other_routes_in_r²SCAN": ["Its top lies 0.05 eV over the given one's.", "Its top lies 0.21 eV over the given one's."], "run_times": ["r²SCAN relaxation in our DFT code (253 atoms): 73 s on 16 vCPUs (AMD EPYC).", "r²SCAN single point with a search for lower states in our DFT code, 4 runs (253 atoms): 106 to 244 s each on 16 vCPUs (AMD EPYC).", "sketches of the reaction's routes from a model of springs: 5 s on 2 vCPUs (AMD EPYC).", "searches for saddles and their ends with a learned potential, and not DFT (253 atoms): 60 s on one shared H100.", "r²SCAN single point in our DFT code, 4 runs (253 atoms): 66 to 99 s each on 16 vCPUs (Intel Xeon 6975P-C, Intel Xeon Platinum 8488C).", "r²SCAN relaxation of a reaction's end in our DFT code, 8 runs (253 atoms): 80 to 279 s each on 16 vCPUs (AMD EPYC 9755, Intel Xeon).", "r²SCAN elastic band in our DFT code, 3 runs (253 atoms): 1,120 to 2,113 s each on 16 vCPUs (Intel Xeon, Intel Xeon 6975P-C).", "HSE06 relaxation in our DFT code (253 atoms): 286 s on 16 vCPUs (AMD EPYC).", "HSE06 single point with a search for lower states in our DFT code (253 atoms): 45 s on one H200.", "HSE06 relaxation of a reaction's end in our DFT code, 2 runs (253 atoms): 342 to 420 s each on 16 vCPUs (AMD EPYC, AMD EPYC 9755).", "HSE06 elastic band in our DFT code (253 atoms): 4,125 s on 32 vCPUs (Intel Xeon).", "HSE06 single point with a search for lower states in our DFT code, 3 runs (253 atoms): 34 s each on one H100.", "HISS single point with a search for lower states in our DFT code, 3 runs (253 atoms): 48 to 50 s each on one H100.", "HISS single point with a search for lower states in our DFT code (253 atoms): 56 s on one H200.", "r²SCAN displacements of hydrogen in our DFT code, 3 runs (253 atoms): 258 to 271 s each on 16 vCPUs (Intel Xeon, Intel Xeon 6975P-C)."]}